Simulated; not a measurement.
{"formula": "Li3TbY2S6", "space_group": "C2/m", "property": "effective masses", "method": {"name": "r²SCAN without spin–orbit coupling or phonons, as the bare bands' conductivity masses, averaged over each edge's carriers at 300 K", "program": "Our DFT code and BoltzTraP2 26.3.1", "known_error": "We have no test with 4f electrons in the core, and in our tests against HSE06 with spin–orbit coupling, r²SCAN's mean masses were 8% off for the electrons of 12 semiconductors and 13% off for the holes of nine, which were mostly too light."}, "notes": ["A carrier's mass is the harmonic mean over directions.", "The distance to the next band is the least at one k-point, among the states within 0.1 eV of the edge.", "Real 4f levels, which are left out, can lie within the gap, and then take the place of a band edge.", "Coordinates of k are in the reciprocal axes of the conventional cell.", "The remaining notes are on the crystal's structure and ground state.", "Tb is calculated as trivalent, with its 4f electrons held in the core, so their moment and levels are left out. Its PAW file is pslibrary's, regenerated with an added f projector that was set by agreement with VASP.", "The gap in r²SCAN is usually too narrow, but the 4f levels that are left out, above all Pr's and Tb's, can really lie inside a wide gap, and make the real one narrower still."], "structure": {"cell": {"a": 6.779, "b": 11.744, "c": 6.576, "beta": 110.09}, "sites": [["Li", "2a", 0, 0, 0], ["Li", "4g", 0, 0.3333, 0], ["Tb", "2d", 0, 0.5, 0.5], ["Y", "4h", 0, 0.1666, 0.5], ["S", "4i", 0.249, 0, 0.7501], ["S", "8j", 0.2496, 0.1672, 0.2502]], "relaxed_in": "r²SCAN", "starting_structure": "a calculated one from the Alexandria database"}, "values": {"electron_mass_mₑ": 0.49, "electron_masses_by_direction_mₑ": {"along a": 0.45, "along b": 0.46, "normal to the ab plane": 0.56}, "electron_density_of_states_mass_mₑ": 1.2, "effective_density_of_conduction_states_at_300_K_per_cm3": 3.4e+19, "conduction_bottom_at": "zone-boundary point k = (0.5, 0.5, −0.5)", "distance_to_the_next_conduction_band_eV": 0.61, "hole_mass_mₑ": 0.97, "hole_masses_by_direction_mₑ": {"normal to the ab plane": 0.45, "along a": 2.3, "along b": 2.3}, "hole_density_of_states_mass_mₑ": 2.7, "effective_density_of_valence_states_at_300_K_per_cm3": 1.1e+20, "valence_top_at": "near k = (0, 0.25, 0)", "distance_to_the_next_valence_band_eV": 0.08}, "ground_state": {"method": "r²SCAN", "program": "our DFT code", "energy_above_hull_meV_per_atom": 0, "magnetic_order_without_4f_moments": "none"}, "run_times": {"this_property": ["Our DFT code, r²SCAN single point with band energies, 5 runs (12 atoms, 36 k-points): from 10 s (bands at 76 k-points) to 30 s (bands at 320 k-points) on 16 vCPUs (Intel Xeon), summing to 83 s.", "Our DFT code, r²SCAN single point with band energies (12 atoms, 36 k-points, bands at 1 k-point): 7 s on 4 vCPUs (Intel Xeon).", "BoltzTraP2, band interpolation and Boltzmann transport (12 atoms, 6 bands, 578 irreducible k-points): 8 s on 4 vCPUs (Intel Xeon).", "Together these used 23 vCPU-minutes."]}}